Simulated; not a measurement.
{"formula": "NbAu2", "space_group": "P6/mmm", "property": "electron–phonon coupling and superconductivity", "method": {"name": "Harmonic phonons and their coupling to the electrons by linear response in PBEsol, with spin–orbit coupling, and then the isotropic Eliashberg equations, with an assumed μ* of 0.13, the conventional value (arXiv:cond-mat/9604124), which we take at the phonons' root mean square energy", "program": "dft", "known_error": "In our tests on 11 heavy superconductors it gave 0.4 to 3.4 times the measured transition temperatures, and typically 0.8 times."}, "notes": ["The mesh of phonons stands for a supercell 14 Å wide. The electrons' smearing of 0.4 eV, with which the phonons were calculated, can hide a weak charge-density wave. For the sums over the Fermi surface, the phonons and their coupling were interpolated onto a much denser mesh.", "A transition temperature of zero means that none was found down to 0.1 K.", "It's in PBEsol since we don't run r²SCAN's linear response with spin–orbit coupling."], "caution": "Some of these results are doubtful; see the notes after them.", "structure": {"cell": {"a": 4.662, "c": 2.743}, "sites": [["Nb", "1a", 0, 0, 0], ["Au", "2d", "1/3", "2/3", 0.5]], "relaxed_in": "r²SCAN", "starting_structure": "a measured one from the Crystallography Open Database"}, "values": {"electron_phonon_coupling_lambda": 0.21, "lambda_by_the_element_that_moves": {"Nb": 0.11, "Au": 0.1}, "three_lowest_branches_share_of_lambda_percent": 22, "most_strongly_coupled_share_of_the_zone_that_gives_half_of_lambda_percent": 34, "superconducting_temperature_K": 0.0, "superconducting_temperature_at_other_mu_star_K": {"0.10": 0, "0.16": 0}, "superconducting_temperature_anisotropic_K": 0.0, "sommerfeld_coefficient_with_phonon_enhancement_mJ_per_K2_per_mol_of_formula_units": 2.5, "states_of_both_spins_at_fermi_level_per_eV_per_atom": 0.29, "plasma_energy_eV": 4.7, "root_mean_square_fermi_speed_1e6_m_per_s": 0.7, "coupling_weighted_logarithmic_mean_phonon_energy_meV": 16, "coupling_weighted_root_mean_square_phonon_energy_meV": 18, "lambda_times_mean_square_phonon_energy_meV2": 71, "phonon_energy_below_which_half_of_lambda_lies_meV": 19, "highest_phonon_energy_meV": 27}, "ground_state": {"method": "r²SCAN", "program": "dft", "energy_above_hull_meV_per_atom": 0, "magnetic_order": "none"}, "notes_on_the_results": {"notes": ["A separate calculation in r²SCAN, without spin–orbit coupling, found an imaginary harmonic phonon, of 9.5i meV. So the crystal may distort, or its softest phonons may depend much on the method or the meshes, and these values may be well off.", "The values aren't for the structure given, but for the one to which it relaxes again in PBEsol without spin–orbit coupling, where its volume is 2.3% smaller.", "With an eighth of the points on the mesh for the Fermi surface, λ comes out 3% lower. The full mesh's density of states is within 3% of the converged one. The phonons' own mesh wasn't refined. The phonons were calculated directly at none of the wavevectors that would double the primitive cell, so an instability there could be missed.", "The remaining notes are on the crystal's structure and ground state.", "Learned potentials relaxed some other structures of this formula and put them higher, and DFT didn't calculate them, so one may still be lower."]}, "run_times": {"this_property": ["PBEsol single point (3 atoms, 225 k-points): 4 s on 4 vCPUs (Intel Xeon).", "PBEsol relaxation, 2 runs (3 atoms): 11 s (896 k-points, 6 steps) and 16 s (5,400 k-points, 5 steps) on 4 vCPUs (Intel Xeon).", "PBEsol+SOC DFPT electron–phonon coupling with its ground state, Boltzmann resistivity and Eliashberg equations (3 atoms, 360 k-points, 45-point q-mesh, 9,720-point fine k- and q-mesh): 2.5 min on 60 vCPUs (AMD EPYC).", "Together these used 2.5 vCPU-hours."]}}